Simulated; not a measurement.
{"formula": "CaB5O7F3", "space_group": "Cmc2_1", "property": "infrared spectrum", "method": {"name": "r²SCAN, from the harmonic vibrations at Γ and the Born charges", "program": "dft", "known_error": "In our tests of r²SCAN on 200 measured infrared and Raman lines of 41 crystals, half of the frequencies were within 1.6% and nine in ten within 7%, soft ones worst, but no intensity was compared with a measurement."}, "notes": ["By symmetry, the optical modes are 22A2, seen in Raman spectra alone; and 25A1 + 21B1 + 25B2, seen in both Raman and infrared spectra.", "Only a few kinds of bond are examined in naming a mode's motion, so it may also stretch others.", "The lines are at their harmonic, transverse frequencies. Stability away from Γ wasn't calculated. Intensities are areas, averaged over directions and for a mole of the formula as it's written. A relative one has the largest as 100, and is null where symmetry forbids the line. Brackets give the direction of the field that is absorbed. Only the main shares of the kinetic energy are given.", "The remaining notes are on the crystal's structure and ground state.", "The gap in r²SCAN is typically 20 to 30% too narrow, by our tests."], "caution": "Some of these results are doubtful; see the notes after them.", "structure": {"cell": {"a": 9.895, "b": 8.38, "c": 7.947}, "sites": [["Ca", "4a", 0, 0.2393, 0], ["B", "4a", 0, 0.1726, 0.3772], ["B", "8b", 0.1338, 0.3618, 0.5769], ["B", "8b", 0.2362, 0.2328, 0.3245], ["O", "4a", 0, 0.3119, 0.4978], ["O", "8b", 0.1158, 0.1748, 0.2691], ["O", "8b", 0.1441, 0.2936, 0.7436], ["O", "8b", 0.2449, 0.3172, 0.4703], ["F", "4a", 0, 0.0317, 0.4782], ["F", "8b", 0.1304, 0.4685, 0.0884]], "relaxed_in": "r²SCAN", "starting_structure": "a calculated one from the Open Quantum Materials Database"}, "values": {"infrared_active_lines": 71, "strongest_line_cm-1": 1025, "its_intensity_km_per_mol": 2298, "total_intensity_km_per_mol": 12656, "highest_polar_longitudinal_frequency_cm-1": 1500, "lines": [{"frequency_cm-1": 15, "symmetry": "A2", "relative_intensity": null, "raman_active": true, "kinetic_energy": "F 53%, O 38%"}, {"frequency_cm-1": 106, "symmetry": "A1 (∥ c)", "relative_intensity": 0, "raman_active": true, "kinetic_energy": "F 35%, O 33%, Ca 22%"}, {"frequency_cm-1": 107, "symmetry": "B1 (∥ a)", "relative_intensity": 0, "raman_active": true, "kinetic_energy": "F 49%, O 42%"}, {"frequency_cm-1": 118, "symmetry": "B1 (∥ a)", "relative_intensity": 0, "raman_active": true, "kinetic_energy": "O 53%, F 35%"}, {"frequency_cm-1": 127, "symmetry": "B2 (∥ b)", "relative_intensity": 0, "raman_active": true, "kinetic_energy": "F 50%, O 35%"}, {"frequency_cm-1": 128, "symmetry": "A2", "relative_intensity": null, "raman_active": true, "kinetic_energy": "F 60%, O 35%"}, {"frequency_cm-1": 133, "symmetry": "A1 (∥ c)", "relative_intensity": 0, "raman_active": true, "kinetic_energy": "F 47%, O 38%"}, {"frequency_cm-1": 143, "symmetry": "B2 (∥ b)", "relative_intensity": 0, "raman_active": true, "kinetic_energy": "F 47%, O 41%"}, {"frequency_cm-1": 150, "symmetry": "A2", "relative_intensity": null, "raman_active": true, "kinetic_energy": "O 33%, Ca 32%, F 24%"}, {"frequency_cm-1": 158, "symmetry": "B1 (∥ a)", "relative_intensity": 0, "raman_active": true, "kinetic_energy": "F 55%, O 43%"}, {"frequency_cm-1": 183, "symmetry": "A1 (∥ c)", "relative_intensity": 0, "raman_active": true, "kinetic_energy": "O 60%, F 21%"}, {"frequency_cm-1": 189, "symmetry": "B2 (∥ b)", "relative_intensity": 0, "raman_active": true, "kinetic_energy": "Ca 70%"}, {"frequency_cm-1": 190, "symmetry": "B1 (∥ a)", "relative_intensity": 9, "raman_active": true, "kinetic_energy": "Ca 78%"}, {"frequency_cm-1": 191, "symmetry": "A1 (∥ c)", "relative_intensity": 9, "raman_active": true, "kinetic_energy": "Ca 81%"}, {"frequency_cm-1": 194, "symmetry": "A2", "relative_intensity": null, "raman_active": true, "kinetic_energy": "Ca 52%, O 33%"}, {"frequency_cm-1": 210, "symmetry": "A2", "relative_intensity": null, "raman_active": true, "kinetic_energy": "F 50%, O 31%"}, {"frequency_cm-1": 214, "symmetry": "B2 (∥ b)", "relative_intensity": 5, "raman_active": true, "kinetic_energy": "Ca 71%, O 17%"}, {"frequency_cm-1": 223, "symmetry": "A1 (∥ c)", "relative_intensity": 0, "raman_active": true, "kinetic_energy": "Ca 62%, O 24%"}, {"frequency_cm-1": 234, "symmetry": "B2 (∥ b)", "relative_intensity": 2, "raman_active": true, "kinetic_energy": "F 42%, O 36%, Ca 17%"}, {"frequency_cm-1": 241, "symmetry": "A2", "relative_intensity": null, "raman_active": true, "kinetic_energy": "O 69%, B 18%"}, {"frequency_cm-1": 241, "symmetry": "A1 (∥ c)", "relative_intensity": 0, "raman_active": true, "kinetic_energy": "F 49%, O 44%"}, {"frequency_cm-1": 281, "symmetry": "B1 (∥ a)", "relative_intensity": 0, "raman_active": true, "kinetic_energy": "F 63%, O 26%"}, {"frequency_cm-1": 287, "symmetry": "A2", "relative_intensity": null, "raman_active": true, "kinetic_energy": "O 48%, F 38%"}, {"frequency_cm-1": 294, "symmetry": "B2 (∥ b)", "relative_intensity": 0, "raman_active": true, "kinetic_energy": "O 49%, F 40%"}, {"frequency_cm-1": 308, "symmetry": "B1 (∥ a)", "relative_intensity": 0, "raman_active": true, "kinetic_energy": "O 57%, F 34%"}, {"frequency_cm-1": 317, "symmetry": "A1 (∥ c)", "relative_intensity": 0, "raman_active": true, "kinetic_energy": "F 59%, O 30%"}, {"frequency_cm-1": 325, "symmetry": "B2 (∥ b)", "relative_intensity": 1, "raman_active": true, "kinetic_energy": "F 63%, O 26%"}, {"frequency_cm-1": 325, "symmetry": "A2", "relative_intensity": null, "raman_active": true, "kinetic_energy": "O 62%, F 26%"}, {"frequency_cm-1": 329, "symmetry": "A1 (∥ c)", "relative_intensity": 0, "raman_active": true, "kinetic_energy": "F 49%, O 40%"}, {"frequency_cm-1": 341, "symmetry": "B1 (∥ a)", "relative_intensity": 0, "raman_active": true, "kinetic_energy": "O 67%, F 25%"}, {"frequency_cm-1": 344, "symmetry": "B2 (∥ b)", "relative_intensity": 0, "raman_active": true, "kinetic_energy": "O 67%, F 19%"}, {"frequency_cm-1": 391, "symmetry": "A1 (∥ c)", "relative_intensity": 0, "raman_active": true, "kinetic_energy": "O 75%"}, {"frequency_cm-1": 403, "symmetry": "B2 (∥ b)", "relative_intensity": 0, "raman_active": true, "kinetic_energy": "O 61%, B 20%, F 18%"}, {"frequency_cm-1": 415, "symmetry": "B1 (∥ a)", "relative_intensity": 1, "raman_active": true, "kinetic_energy": "O 57%, B 27%, F 16%"}, {"frequency_cm-1": 425, "symmetry": "A2", "relative_intensity": null, "raman_active": true, "kinetic_energy": "O 60%, B 21%, F 19%"}, {"frequency_cm-1": 440, "symmetry": "B2 (∥ b)", "relative_intensity": 0, "raman_active": true, "kinetic_energy": "O 71%, B 15%"}, {"frequency_cm-1": 455, "symmetry": "A2", "relative_intensity": null, "raman_active": true, "kinetic_energy": "O 53%, F 24%, B 23%"}, {"frequency_cm-1": 473, "symmetry": "A1 (∥ c)", "relative_intensity": 0, "raman_active": true, "kinetic_energy": "O 65%, F 20%"}, {"frequency_cm-1": 493, "symmetry": "A1 (∥ c)", "relative_intensity": 0, "raman_active": true, "kinetic_energy": "O 59%, F 31%"}, {"frequency_cm-1": 501, "symmetry": "B1 (∥ a)", "relative_intensity": 0, "raman_active": true, "kinetic_energy": "O 51%, F 37%"}, {"frequency_cm-1": 519, "symmetry": "B2 (∥ b)", "relative_intensity": 1, "raman_active": true, "kinetic_energy": "O 54%, F 28%, B 17%"}, {"frequency_cm-1": 527, "symmetry": "A2", "relative_intensity": null, "raman_active": true, "kinetic_energy": "F 50%, O 38%"}, {"frequency_cm-1": 536, "symmetry": "B1 (∥ a)", "relative_intensity": 0, "raman_active": true, "kinetic_energy": "O 55%, B 30%"}, {"frequency_cm-1": 557, "symmetry": "A2", "relative_intensity": null, "raman_active": true, "kinetic_energy": "O 64%, B 24%"}, {"frequency_cm-1": 565, "symmetry": "A1 (∥ c)", "relative_intensity": 4, "raman_active": true, "kinetic_energy": "F 44%, O 34%, B 21%"}, {"frequency_cm-1": 569, "symmetry": "B2 (∥ b)", "relative_intensity": 0, "raman_active": true, "kinetic_energy": "F 45%, O 42%"}, {"frequency_cm-1": 589, "symmetry": "B2 (∥ b)", "relative_intensity": 1, "raman_active": true, "kinetic_energy": "O 50%, B 38%"}, {"frequency_cm-1": 596, "symmetry": "A1 (∥ c)", "relative_intensity": 0, "raman_active": true, "kinetic_energy": "O 61%, F 28%"}, {"frequency_cm-1": 601, "symmetry": "B1 (∥ a)", "relative_intensity": 0, "raman_active": true, "kinetic_energy": "O 67%, B 26%"}, {"frequency_cm-1": 616, "symmetry": "A1 (∥ c)", "relative_intensity": 0, "raman_active": true, "kinetic_energy": "O 58%, B 34%"}, {"frequency_cm-1": 644, "symmetry": "B2 (∥ b)", "relative_intensity": 0, "raman_active": true, "kinetic_energy": "O 68%, F 19%"}, {"frequency_cm-1": 667, "symmetry": "A1 (∥ c)", "relative_intensity": 2, "raman_active": true, "kinetic_energy": "B 67%, O 30%"}, {"frequency_cm-1": 671, "symmetry": "A2", "relative_intensity": null, "raman_active": true, "kinetic_energy": "B 60%, O 38%"}, {"frequency_cm-1": 673, "symmetry": "B2 (∥ b)", "relative_intensity": 10, "raman_active": true, "kinetic_energy": "B 65%, O 35%"}, {"frequency_cm-1": 683, "symmetry": "B1 (∥ a)", "relative_intensity": 14, "raman_active": true, "kinetic_energy": "B 49%, O 47%"}, {"frequency_cm-1": 699, "symmetry": "B1 (∥ a)", "relative_intensity": 2, "raman_active": true, "kinetic_energy": "O 45%, B 44%"}, {"frequency_cm-1": 703, "symmetry": "B2 (∥ b)", "relative_intensity": 3, "raman_active": true, "kinetic_energy": "O 54%, B 34%"}, {"frequency_cm-1": 733, "symmetry": "A2", "relative_intensity": null, "raman_active": true, "kinetic_energy": "O 65%, B 30%"}, {"frequency_cm-1": 738, "symmetry": "A1 (∥ c)", "relative_intensity": 6, "raman_active": true, "kinetic_energy": "O 53%, B 39%"}, {"frequency_cm-1": 803, "symmetry": "A2", "relative_intensity": null, "raman_active": true, "kinetic_energy": "O 73%, B 26%"}, {"frequency_cm-1": 806, "symmetry": "B1 (∥ a)", "relative_intensity": 25, "raman_active": true, "kinetic_energy": "B 61%, O 28%", "motion": "stretches B–O"}, {"frequency_cm-1": 811, "symmetry": "B2 (∥ b)", "relative_intensity": 12, "raman_active": true, "kinetic_energy": "O 55%, F 23%, B 21%"}, {"frequency_cm-1": 820, "symmetry": "B1 (∥ a)", "relative_intensity": 0, "raman_active": true, "kinetic_energy": "O 92%", "motion": "stretches B–O"}, {"frequency_cm-1": 823, "symmetry": "A2", "relative_intensity": null, "raman_active": true, "kinetic_energy": "B 49%, O 48%", "motion": "stretches B–O"}, {"frequency_cm-1": 838, "symmetry": "A1 (∥ c)", "relative_intensity": 1, "raman_active": true, "kinetic_energy": "O 70%, B 16%", "motion": "stretches B–O"}, {"frequency_cm-1": 850, "symmetry": "B2 (∥ b)", "relative_intensity": 11, "raman_active": true, "kinetic_energy": "B 49%, O 45%", "motion": "stretches B–O"}, {"frequency_cm-1": 859, "symmetry": "A1 (∥ c)", "relative_intensity": 3, "raman_active": true, "kinetic_energy": "B 47%, O 41%"}, {"frequency_cm-1": 884, "symmetry": "B1 (∥ a)", "relative_intensity": 21, "raman_active": true, "kinetic_energy": "O 59%, B 39%"}, {"frequency_cm-1": 952, "symmetry": "A2", "relative_intensity": null, "raman_active": true, "kinetic_energy": "B 53%, O 33%", "motion": "stretches B–F"}, {"frequency_cm-1": 955, "symmetry": "A1 (∥ c)", "relative_intensity": 1, "raman_active": true, "kinetic_energy": "B 62%, O 26%", "motion": "stretches B–F"}, {"frequency_cm-1": 966, "symmetry": "B2 (∥ b)", "relative_intensity": 13, "raman_active": true, "kinetic_energy": "O 47%, B 46%"}, {"frequency_cm-1": 988, "symmetry": "B1 (∥ a)", "relative_intensity": 16, "raman_active": true, "kinetic_energy": "B 76%, O 17%", "motion": "stretches B–F and B–O"}, {"frequency_cm-1": 1004, "symmetry": "A1 (∥ c)", "relative_intensity": 12, "raman_active": true, "kinetic_energy": "B 60%, O 37%", "motion": "stretches B–O"}, {"frequency_cm-1": 1016, "symmetry": "B2 (∥ b)", "relative_intensity": 29, "raman_active": true, "kinetic_energy": "B 73%, O 17%", "motion": "stretches B–F"}, {"frequency_cm-1": 1016, "symmetry": "A2", "relative_intensity": null, "raman_active": true, "kinetic_energy": "B 70%, O 30%", "motion": "stretches B–O"}, {"frequency_cm-1": 1025, "symmetry": "A1 (∥ c)", "relative_intensity": 100, "raman_active": true, "kinetic_energy": "B 69%, O 29%", "motion": "stretches B–O"}, {"frequency_cm-1": 1064, "symmetry": "B2 (∥ b)", "relative_intensity": 19, "raman_active": true, "kinetic_energy": "B 55%, O 43%", "motion": "stretches B–O"}, {"frequency_cm-1": 1071, "symmetry": "A2", "relative_intensity": null, "raman_active": true, "kinetic_energy": "O 58%, B 42%", "motion": "stretches B–O"}, {"frequency_cm-1": 1075, "symmetry": "A1 (∥ c)", "relative_intensity": 9, "raman_active": true, "kinetic_energy": "B 70%, O 28%", "motion": "stretches B–O"}, {"frequency_cm-1": 1095, "symmetry": "B2 (∥ b)", "relative_intensity": 0, "raman_active": true, "kinetic_energy": "B 78%, O 22%", "motion": "stretches B–O"}, {"frequency_cm-1": 1097, "symmetry": "B1 (∥ a)", "relative_intensity": 16, "raman_active": true, "kinetic_energy": "B 60%, O 40%", "motion": "stretches B–O"}, {"frequency_cm-1": 1194, "symmetry": "A1 (∥ c)", "relative_intensity": 1, "raman_active": true, "kinetic_energy": "O 59%, B 40%", "motion": "stretches B–O"}, {"frequency_cm-1": 1223, "symmetry": "A2", "relative_intensity": null, "raman_active": true, "kinetic_energy": "B 56%, O 43%", "motion": "stretches B–O"}, {"frequency_cm-1": 1228, "symmetry": "B1 (∥ a)", "relative_intensity": 48, "raman_active": true, "kinetic_energy": "B 51%, O 49%", "motion": "stretches B–O"}, {"frequency_cm-1": 1236, "symmetry": "B2 (∥ b)", "relative_intensity": 0, "raman_active": true, "kinetic_energy": "B 51%, O 49%", "motion": "stretches B–O"}, {"frequency_cm-1": 1353, "symmetry": "A2", "relative_intensity": null, "raman_active": true, "kinetic_energy": "B 74%, O 26%", "motion": "stretches B–O"}, {"frequency_cm-1": 1362, "symmetry": "A1 (∥ c)", "relative_intensity": 50, "raman_active": true, "kinetic_energy": "B 75%, O 25%", "motion": "stretches B–O"}, {"frequency_cm-1": 1389, "symmetry": "B1 (∥ a)", "relative_intensity": 60, "raman_active": true, "kinetic_energy": "B 78%, O 22%", "motion": "stretches B–O"}, {"frequency_cm-1": 1397, "symmetry": "A2", "relative_intensity": null, "raman_active": true, "kinetic_energy": "B 77%, O 22%", "motion": "stretches B–O"}, {"frequency_cm-1": 1425, "symmetry": "B1 (∥ a)", "relative_intensity": 6, "raman_active": true, "kinetic_energy": "B 70%, O 29%", "motion": "stretches B–O"}, {"frequency_cm-1": 1447, "symmetry": "A1 (∥ c)", "relative_intensity": 3, "raman_active": true, "kinetic_energy": "B 68%, O 32%", "motion": "stretches B–O"}, {"frequency_cm-1": 1457, "symmetry": "B2 (∥ b)", "relative_intensity": 5, "raman_active": true, "kinetic_energy": "B 69%, O 30%", "motion": "stretches B–O"}, {"frequency_cm-1": 1467, "symmetry": "B2 (∥ b)", "relative_intensity": 11, "raman_active": true, "kinetic_energy": "B 68%, O 31%", "motion": "stretches B–O"}]}, "ground_state": {"method": "r²SCAN", "program": "dft", "energy_above_hull_meV_per_atom": 0, "magnetic_order": "none"}, "notes_on_the_results": {"notes": ["The Born charges, as means over directions and each element's atoms, are 2.51 for Ca, 2.32 for B, −1.57 for O and −1.04 for F. A line's dipole needn't follow from the mean Born charges, since their principal values run from 0.91 to 2.93 for B, from −2.63 to −0.76 for O and from −1.86 to −0.62 for F.", "The lowest vibration at Γ, at 15 cm⁻¹, is too near zero to tell whether the crystal would distort."]}, "run_times": {"this_property": ["r²SCAN DFPT Γ-point phonons, permittivity and Born charges with their ground state (32 atoms, 32 k-points, further k-points of its own for the field's response): 63 s on 16 vCPUs (AMD EPYC)."]}}